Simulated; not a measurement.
{"property": "adsorption energy", "adsorbate": "Al(NMe2)3", "adsorbate_name": "tris(dimethylamido)aluminium", "adsorbate_formula": "C6H18AlN3", "surface": "bare Mo(110)", "series": ["Adsorption of compounds of Al on bare Mo(110), changing the ligands", "Adsorption of Al(NMe2)3 on the close-packed faces of bare metals, changing the metal", "Adsorption of Al(NMe2)3 on the metals, nitrides and oxides that meet in selective deposition, changing the surface"], "definition": "The energy of the slab with one adsorbate, less those of the relaxed clean slab and the free adsorbate, so that a negative one means binding. It has no zero-point, thermal or spin–orbit term.", "method": "Plane-wave PAW DFT, with a dipole correction and Gaussian smearing of 0.2 eV, extrapolated to none. r²SCAN+rVV10 relaxed the slabs at a cutoff of 570 eV with a Γ-centred 3×3 mesh. rev-vdW-DF2 and vdW-DF2 each relaxed the lowest structure and its references again, with no search of its own (so a looser form may be lower in it) and with the slab scaled to its own lattice, at 510 eV (570 for vdW-DF2). The free adsorbate is in a box, at Γ with 0.01 eV of smearing, relaxed from a conformer that the learned potential OrbMol chose. The DFT code's cutoffs are the middle of a smooth edge, and its single points have its search for lower electronic states. The slab's runs have no spin.", "slab": "The slab was cut from the bulk crystal, with 4 atomic layers. The lowest 2 are held at the bulk's places. Its cell has 64 Mo, and one adsorbate on one side, which is 0.89 per nm².", "search": "The learned potential PET-MAD with D3 and another learned potential proposed poses from 240 starts and 48 further moves. DFT took a few steps in 10 trials, and went on to relax 3. The search was for the whole molecule, and didn't look for its reactions, whose products may lie much lower. Starts were put in contact, so a barrier may lie between the gas and a structure here.", "known_errors": "Against 16 measured energies of NH₃ and small organic molecules on Cu, Ag, Au and Pt, r²SCAN+rVV10 failed our check. It missed them by 0.22 eV on average (31% of their mean), always binding too strongly, and changes between like cases by 0.22 eV (42%). The other methods' errors in the energies were 11% in rev-vdW-DF2, 34% in vdW-DF2 and 55% in RPBE (4 cases). None of those adsorbates had Al. Against the RPA on its own structures, on Cu, Ru, Mo and TiN, r²SCAN+rVV10 bound molecules more strongly by 0.42 eV on average (44%, in 38 cases), and atoms and radicals by 0.45 eV (12%, in 17). rev-vdW-DF2 did so by 21% and 13%. In 70 random cases, two searches that were at least as thorough as this one differed by over 0.05 eV in five (by up to 1.2 eV, or about 50%), and in a sixth only one of them found a minimum with the molecule whole. So a lower structure is missed in a few per cent or more. In 25 cases, 1.3 to 2 times the area moved the energy by 0.02 eV on average (1%), and 0.19 at most. On ten metallic faces two more held layers moved CO's and O's energies by 0.06 eV on average (2%), and by 0.13 at most.", "notes": ["The energies count from a single molecule, but its vapour can be largely dimers or larger clusters, from which it would bind less strongly."], "adsorption_energy_eV": {"r²SCAN+rVV10": -3.49, "rev-vdW-DF2": -3.13, "vdW-DF2": -1.85}, "agreement": "The 3 functionals agree on the sign. They span 1.64 eV, or 47% of r²SCAN+rVV10's value.", "log10_of_the_desorption_rate_per_s": {"about": "Only an estimate, which takes the binding energy for the barrier. Its prefactor of 1e16 per second is assumed, and could be off by two or three powers of ten. Each 0.1 eV of error in the energy is about another, and r²SCAN+rVV10 mostly binds too strongly, so the true rate is probably higher, and may lie outside the range. A reaction may come first.", "150 °C": {"r²SCAN+rVV10": -26, "range_over_the_functionals": [-26, -6]}, "300 °C": {"r²SCAN+rVV10": -15, "range_over_the_functionals": [-15, 0]}}, "in_r²SCAN+rVV10": {"geometry": {"about": "A bond here is a distance within 0.4 Å of the sum of two covalent radii, or 0.3 Å with H.", "binding": "Its Al is bonded to 3 Mo of the surface; 3 of its N are each bonded to 1 Mo of the surface.", "bonds_to_the_surface": {"adsorbate Al (which had bonds to 3 N) to surface Mo": {"ang": [2.65, 2.74, 2.74], "bond_index_ICOBI": [0.28, 0.25, 0.25]}, "adsorbate N (which had bonds to 2 C and 1 Al) to surface Mo": {"ang": [2.37, 2.39, 2.39], "bond_index_ICOBI": [0.33, 0.32, 0.32]}}, "height_of_its_lowest_Al_over_the_outermost_Mo_ang": 2.2, "its_most_changed_bonds_free_and_adsorbed_ang": {"Al–N": [[1.777, 1.921], [1.777, 1.9], [1.777, 1.9]], "C–N": [[1.447, 1.471], [1.447, 1.471], [1.447, 1.471], [1.447, 1.47]], "C–H": [[1.1, 1.11], [1.1, 1.11], [1.091, 1.084], [1.091, 1.085]]}, "largest_move_in_the_slab_but_for_H_ang": {"Mo": 0.15}, "shortest_distance_to_its_periodic_images_ang": 3.55}, "parts_of_the_energy_eV": {"straining_the_slab": 0.31, "straining_the_adsorbate": 1.54, "between_its_periodic_images_without_the_slab": -0.02, "joining_the_two_in_those_shapes": -5.32}, "rVV10's_term_within_the_whole_eV": -1.1, "bader_charges_e": {"warning": "Some basins in these runs were ill defined or lay off the nuclei, so these charges are less sure than usual.", "net_on_the_adsorbate's_atoms": -0.3, "at_its_closest_bonds_before_and_after": {"adsorbate Al (which had bonds to 3 N)": [2.46, 2.13], "adsorbate N (which had bonds to 2 C and 1 Al)": [-1.51, -1.41], "surface Mo": [-0.07, 0.02]}}, "dipole_of_the_free_adsorbate_debye": 0.0, "work_function_clean_and_covered_eV": [4.74, 3.16], "d_band_centre_of_the_clean_site_from_the_fermi_level_eV": {"Mo": -0.22}, "other_relaxed_structures": [{"binding": "2 of its N are each bonded to 1 Mo of the surface; its Al is bonded to 1 Mo of the surface.", "closest_bonds": ["adsorbate N (which had bonds to 2 C and 1 Al) to surface Mo, 2.25 Å", "adsorbate Al (which had bonds to 3 N) to surface Mo, 2.75 Å"], "energy_from_the_same_zero_eV": -3.41}], "structure": {"about": "In Å, from the slab's nearest atom, with z along the outward normal.", "cell_ang": [[10.891, 0.0, 0.0], [-3.63, 10.268, 0.0], [0.0, 0.0, 31.0]], "adsorbate": ["Al -1.27 0.90 2.15", "C 0.22 3.29 3.06", "N -1.02 2.75 2.46", "C -2.10 3.57 3.03", "H 0.28 3.06 4.13", "H 1.11 2.90 2.56", "H 0.24 4.38 2.93", "H -3.07 3.34 2.58", "H -1.91 4.63 2.82", "H -2.17 3.44 4.12", "C 1.58 0.27 2.82", "N 0.28 -0.22 2.34", "C 0.22 -1.60 2.81", "H 2.38 -0.40 2.45", "H 1.65 0.27 3.92", "H 1.81 1.27 2.45", "H 0.26 -1.67 3.91", "H -0.67 -2.12 2.46", "H 1.10 -2.16 2.43", "C -3.07 -1.28 3.06", "N -2.95 0.06 2.46", "C -4.06 0.84 3.02", "H -2.44 -2.01 2.57", "H -4.10 -1.64 2.94", "H -2.83 -1.26 4.13", "H -4.13 1.83 2.58", "H -3.96 0.94 4.11", "H -5.01 0.33 2.81"], "nearest_atoms_of_the_slab": ["Mo 0.00 0.00 0.00", "Mo -2.83 0.02 0.08", "Mo -0.95 2.66 0.08", "Mo 0.88 -2.57 -0.07", "Mo 2.71 0.03 -0.07", "Mo 1.78 2.64 -0.10", "Mo -1.89 -2.56 -0.10", "Mo -3.69 2.61 -0.11", "Mo -5.52 0.04 -0.08", "Mo -1.87 5.19 -0.08", "Mo 0.86 5.19 -0.08", "Mo -4.60 -2.54 -0.08", "Mo 3.59 -2.53 -0.06", "Mo -4.60 5.16 -0.07", "Mo -6.40 2.62 -0.07"]}}, "as_the_other_functionals_relaxed_it": {"rev-vdW-DF2": {"lattice_longer_by_percent": 0.1, "bond_from_its_Al_to_Mo_ang": 2.66}, "vdW-DF2": {"lattice_longer_by_percent": 2.7, "bond_from_its_Al_to_Mo_ang": 2.75}}, "orbital_levels_from_the_vacuum_eV": {"about": "An empty level within 1.2 eV of the vacuum is left out.", "r²SCAN+rVV10": {"free_adsorbate": {"highest_filled": -4.85}}}, "runs_below": "They are those on the slab with its adsorbate, and any that ran out of memory. The references' had like inputs, and are left out with their warnings. The first steps were stopped after six on purpose, which the DFT code can call a failure.", "run_times": ["run in the DFT code that needed more memory, 2 runs: 45 to 108 s each on 8 vCPUs (AMD EPYC).", "relaxations with a learned potential, and not DFT (92 atoms): 39 s on one shared H100.", "search for poses with the learned potential PET-MAD-S 1.6.0 and D3 (92 atoms): 1,293 s on 16 vCPUs (AMD EPYC).", "r²SCAN+rVV10 first steps from several poses in the DFT code, 3 runs (92 atoms): 969 to 5,270 s each on 8 vCPUs (AMD EPYC, Intel Xeon).", "r²SCAN+rVV10 relaxation, 3 runs (92 atoms): 569 to 2,409 s each on 8 vCPUs (AMD EPYC, Intel Xeon).", "r²SCAN+rVV10 single point, 2 runs (92 atoms): 203 to 781 s each on 16 vCPUs (AMD EPYC, Intel Xeon).", "rev-vdW-DF2 relaxation (92 atoms): 953 s on 8 vCPUs (Intel Xeon).", "rev-vdW-DF2 single point (92 atoms): 150 s on 16 vCPUs (Intel Xeon).", "vdW-DF2 relaxation (92 atoms): 607 s on 16 vCPUs (AMD EPYC).", "vdW-DF2 single point (92 atoms): 292 s on 16 vCPUs (Intel Xeon)."]}